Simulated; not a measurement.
{"material": "amorphous SiO₂/largely crystalline HfO₂ with an oxide layer of 75% Al and 25% Ge", "family": "dipole layers between amorphous silica and largely crystalline hafnia", "design": {"dopant": "Ge", "codopant": "Al", "share": 75}, "added_cations_1e14_per_cm2": {"Al": 5.44, "Ge": 1.81}, "method": "Learned potentials made this structure. NEP89 quenched the two films, and PET-MAD relaxed them, and then, with every mass set to 25 u, melted the middle of the stack at 5000 K, held it at 3200 K for 4.5 ps, cooled it to 1400 K in 9 ps and then to 100 K, and relaxed it. r²SCAN at 500 eV (PAW, Γ point, dipole correction) then relaxed it for up to 12 steps, towards 0.12 eV/Å. Atoms tagged 0 stayed where the potentials put them, and those tagged 2 moved as one body. The undoped stacks' and crystalline oxides' values were calculated beforehand in the DFT code, with the same PAW files. A threshold shift is the vacuum step of a blank, which is the same stack with a layer of HfO₂, less this stack's.", "check_against_measurements": "This method missed its check: for six elements, differences between mean shifts were 0.32 V off, where 0.25 was allowed and predicting no change gives 0.44. That supports a large change's direction, and not its size. The other quantities are unchecked. Measured with Al alone, in other stacks: +40 mV for each 10¹⁴/cm² (Suarez-Segovia et al., IEEE Electron Device Letters), and +0.12 V for 0.56 nm of its oxide (Zheng et al., IEEE Transactions on Electron Devices, 2022). No measured shift was compared for Ge.", "limits": "There is no silicon channel, gate metal or fixed charge, and the layer was put at the interface by hand. The potentials have no explicit long-range electrostatics. PET-MAD's energies favour large dipoles more than r²SCAN's do, so it probably exaggerates differences between layers. The slab's free faces can set its gap. The melt's height is fixed by an assumed volume for each oxide, which the added thickness mostly repeats.", "note": "This is one small glass. Its step scatters from glass to glass by 0.6 to 1.2 V, depending on the layer, so only the mean of many is a prediction. A state's shares are as the DFT code divides it among the atoms, and another division would give other shares.", "zero_of_the_shifts": "The blank only adds HfO₂ to HfO₂, which should shift nothing, yet its vacuum step lies 0.26 ± 0.05 V from that of the stack with no layer, for an unknown cause. So the zero of these shifts is unsure by about that much, and those from the blank were mostly more negative than the measured ones.", "threshold_shift_of_all_cells_V": {"mean": 0.224, "standard_error": 0.083, "cells": 125, "mean_from_the_stack_with_no_layer": 0.476}, "r2SCAN": {"vacuum_step_hafnia_less_silica_eV": -2.679, "slab_gap_eV": 3.354, "highest_filled_state_shares": {"O": 0.95, "Si": 0.04, "Hf": 0.0, "Al": 0.01, "Ge": 0.0}, "lowest_empty_state_shares": {"O": 0.5, "Si": 0.0, "Hf": 0.21, "Al": 0.04, "Ge": 0.25}, "threshold_shift_V": 1.905, "largest_force_left_eV_per_angstrom": 0.068, "dopants": {"Al": {"effective_coordination_number": 4.26, "oxygen_bond_angstrom": 1.807, "share_of_its_oxygens_on_Si": 0.36, "share_of_its_oxygens_on_Hf": 0.59}, "Ge": {"effective_coordination_number": 4.36, "oxygen_bond_angstrom": 1.78, "share_of_its_oxygens_on_Si": 0.11, "share_of_its_oxygens_on_Hf": 0.67}}, "Si_O_Si_bridges": 43, "oxygens_on_one_Si": 10, "O_O_bonds": 0}, "structure_from_the_learned_potentials": {"cell_angstrom": [10.5, 10.5, 29.0], "elements": "O O O O O O Si O O O O Si O Si O O O O O O Si Si O O O Si O O Si Si O O Si O O O Si Si O O O Si O Si O Si O O O O O Si Si Si O O Si Si O Si O Si O Si O O O Si O O O Si O O O Hf O O O Hf Hf Hf O O O Hf Hf O O O O O O O O O O O Hf O O Hf O Hf O Hf O O Hf Hf O O Hf O O Hf Hf Hf O O O O O Hf Hf Hf O O O O O O Hf O O O Hf Hf O O Hf Hf O O Al O Ge O O O O O Al Al O Ge Al O Al O O O O Al O", "tags": "100011010110110101000100011010111101001101001011100110001101101100100010121122221211212212122221111112212112212121122112222121111212211211122212111111111111111111111", "positions_angstrom": [[9.272, 4.202, 11.972], [0.661, 9.747, 8.396], [6.392, 0.08, 6.131], [7.056, 6.276, 8.021], [9.087, 1.242, 11.985], [6.604, 4.564, 10.029], [3.548, 4.322, 8.643], [2.13, 9.822, 14.799], [1.014, 5.761, 5.773], [2.28, 8.668, 10.436], [6.641, 8.486, 13.213], [2.032, 4.522, 6.072], [5.044, 6.932, 11.686], [6.858, 9.584, 10.176], [0.21, 8.219, 6.278], [8.776, 2.366, 9.737], [8.786, 9.761, 7.121], [3.654, 5.534, 9.691], [6.623, 9.384, 8.545], [3.448, 2.837, 9.29], [7.683, 5.137, 8.952], [5.295, 8.408, 12.29], [4.848, 4.446, 7.673], [6.923, 8.059, 6.196], [3.56, 4.6, 5.42], [10.31, 6.097, 9.729], [4.618, 4.415, 11.769], [0.083, 6.417, 8.184], [1.686, 9.949, 9.657], [8.781, 2.547, 8.145], [8.059, 8.886, 11.113], [1.04, 4.776, 13.023], [3.454, 8.85, 14.712], [4.118, 8.977, 13.242], [0.452, 0.403, 6.018], [0.895, 2.614, 11.6], [10.4, 6.648, 6.574], [6.131, 1.59, 6.698], [0.668, 4.808, 10.254], [1.038, 8.396, 12.854], [1.228, 3.154, 5.623], [0.332, 4.12, 11.684], [7.602, 1.926, 7.258], [0.953, 1.858, 6.584], [0.221, 7.278, 10.711], [5.069, 4.354, 6.067], [8.731, 5.918, 9.904], [5.468, 9.292, 10.946], [6.804, 2.682, 11.74], [2.431, 1.623, 7.193], [10.278, 2.245, 7.638], [0.204, 1.2, 11.867], [7.926, 1.801, 10.996], [3.51, 1.493, 8.386], [5.62, 2.829, 5.746], [5.017, 1.381, 7.852], [8.2, 8.442, 12.727], [6.252, 4.212, 11.618], [8.871, 6.285, 6.088], [3.944, 5.823, 11.263], [0.753, 0.224, 10.729], [7.275, 6.494, 6.429], [6.878, 5.055, 12.824], [1.549, 7.692, 11.527], [2.263, 4.556, 7.684], [8.531, 4.134, 8.013], [7.092, 0.652, 10.277], [10.399, 9.663, 6.95], [6.222, 5.468, 5.674], [3.064, 0.186, 9.195], [2.566, 6.46, 11.827], [7.186, 9.444, 7.01], [0.709, 0.717, 13.352], [4.022, 10.052, 23.568], [4.005, 6.968, 19.819], [9.228, 7.564, 19.51], [9.258, 2.405, 21.566], [7.518, 7.612, 23.522], [7.524, 10.054, 23.57], [5.769, 3.653, 23.15], [5.62, 2.608, 19.413], [7.521, 0.994, 22.045], [5.762, 1.172, 17.886], [9.195, 0.95, 18.13], [4.02, 2.359, 23.517], [0.536, 0.088, 18.104], [4.024, 6.239, 22.044], [9.271, 10.375, 21.756], [9.287, 4.623, 14.637], [4.019, 4.802, 23.576], [2.493, 9.518, 18.347], [2.264, 2.399, 21.565], [0.524, 4.799, 23.58], [9.266, 7.653, 21.565], [5.773, 10.376, 21.753], [0.202, 8.859, 19.072], [0.404, 3.718, 19.59], [7.3, 4.544, 16.3], [2.35, 2.651, 19.522], [7.56, 6.374, 19.991], [0.636, 1.16, 19.857], [5.774, 8.904, 23.142], [5.767, 2.402, 21.562], [1.592, 1.28, 15.214], [7.519, 4.804, 23.58], [9.162, 2.541, 19.388], [0.042, 2.672, 15.355], [0.514, 2.357, 23.521], [9.268, 3.654, 23.155], [5.91, 7.548, 19.428], [5.773, 5.123, 21.76], [3.873, 1.184, 19.673], [7.521, 6.242, 22.05], [6.262, 6.176, 17.884], [2.285, 3.973, 17.9], [2.275, 8.901, 23.143], [0.525, 6.236, 22.048], [7.294, 10.405, 18.211], [5.129, 3.532, 17.491], [2.28, 7.648, 21.558], [7.514, 2.361, 23.523], [4.028, 7.61, 23.516], [9.272, 5.127, 21.768], [2.184, 7.803, 19.374], [4.021, 0.99, 22.043], [0.543, 5.097, 18.109], [0.598, 6.424, 19.867], [7.714, 8.848, 19.427], [2.055, 6.681, 17.738], [0.53, 7.607, 23.514], [3.695, 1.34, 15.917], [2.273, 5.121, 21.758], [9.272, 8.906, 23.148], [10.492, 10.422, 15.844], [9.387, 3.778, 17.513], [0.522, 10.048, 23.573], [3.39, 3.227, 16.45], [4.111, 10.473, 17.512], [4.019, 3.694, 19.894], [2.269, 10.373, 21.754], [0.52, 0.989, 22.047], [2.27, 3.653, 23.15], [7.838, 9.648, 16.533], [5.774, 7.652, 21.558], [7.953, 5.028, 17.982], [1.13, 5.282, 15.938], [5.666, 5.015, 16.729], [5.431, 9.212, 18.473], [8.868, 7.025, 12.987], [8.104, 1.707, 15.408], [4.374, 9.251, 15.976], [9.067, 9.496, 13.802], [8.785, 3.252, 15.757], [8.555, 5.32, 13.115], [9.263, 6.253, 17.968], [0.621, 4.21, 14.614], [2.596, 6.276, 16.105], [1.844, 1.51, 17.429], [0.448, 9.525, 13.979], [4.108, 5.229, 15.93], [2.318, 3.188, 14.765], [2.871, 7.381, 14.893], [7.45, 1.291, 19.942], [8.687, 0.08, 15.345], [7.446, 3.739, 19.149]]}, "structure_after_r2SCAN": {"cell_angstrom": [10.5, 10.5, 29.0], "elements": "O O O O O O Si O O O O Si O Si O O O O O O Si Si O O O Si O O Si Si O O Si O O O Si Si O O O Si O Si O Si O O O O O Si Si Si O O Si Si O Si O Si O Si O O O Si O O O Si O O O Hf O O O Hf Hf Hf O O O Hf Hf O O O O O O O O O O O Hf O O Hf O Hf O Hf O O Hf Hf O O Hf O O Hf Hf Hf O O O O O Hf Hf Hf O O O O O O Hf O O O Hf Hf O O Hf Hf O O Al O Ge O O O O O Al Al O Ge Al O Al O O O O Al O", "tags": "100011010110110101000100011010111101001101001011100110001101101100100010121122221211212212122221111112212112212121122112222121111212211211122212111111111111111111111", "positions_angstrom": [[9.228, 4.082, 11.852], [0.661, 9.747, 8.396], [6.392, 0.08, 6.131], [7.056, 6.276, 8.021], [9.074, 1.177, 11.977], [6.599, 4.547, 10.024], [3.548, 4.322, 8.643], [2.1, 9.662, 14.76], [1.014, 5.761, 5.773], [2.303, 8.594, 10.388], [6.626, 8.389, 13.154], [2.032, 4.522, 6.072], [5.075, 6.835, 11.655], [6.842, 9.524, 10.154], [0.21, 8.219, 6.278], [8.755, 2.306, 9.726], [8.786, 9.761, 7.121], [3.651, 5.532, 9.683], [6.623, 9.384, 8.545], [3.448, 2.837, 9.29], [7.683, 5.137, 8.952], [5.288, 8.322, 12.228], [4.848, 4.446, 7.673], [6.923, 8.059, 6.196], [3.56, 4.6, 5.42], [10.303, 6.047, 9.701], [4.592, 4.337, 11.752], [0.083, 6.417, 8.184], [1.708, 9.897, 9.633], [8.781, 2.547, 8.145], [8.033, 8.753, 11.035], [0.995, 4.669, 12.89], [3.413, 8.695, 14.6], [4.081, 8.878, 13.147], [0.452, 0.403, 6.018], [0.864, 2.503, 11.525], [10.4, 6.648, 6.574], [6.131, 1.59, 6.698], [0.639, 4.716, 10.154], [1.057, 8.29, 12.82], [1.228, 3.154, 5.623], [0.29, 4.006, 11.559], [7.602, 1.926, 7.258], [0.953, 1.858, 6.584], [0.241, 7.193, 10.706], [5.069, 4.354, 6.067], [8.726, 5.906, 9.913], [5.444, 9.213, 10.899], [6.773, 2.62, 11.716], [2.431, 1.623, 7.193], [10.278, 2.245, 7.638], [0.183, 1.092, 11.828], [7.914, 1.749, 10.99], [3.51, 1.493, 8.386], [5.62, 2.829, 5.746], [5.017, 1.381, 7.852], [8.171, 8.294, 12.628], [6.226, 4.147, 11.589], [8.871, 6.285, 6.088], [3.944, 5.757, 11.253], [0.738, 0.094, 10.728], [7.275, 6.494, 6.429], [6.846, 4.94, 12.838], [1.577, 7.619, 11.484], [2.263, 4.556, 7.684], [8.531, 4.134, 8.013], [7.076, 0.577, 10.334], [10.399, 9.663, 6.95], [6.222, 5.468, 5.674], [3.064, 0.186, 9.195], [2.58, 6.392, 11.833], [7.186, 9.444, 7.01], [0.686, 0.576, 13.302], [3.951, 9.608, 23.303], [3.966, 6.555, 19.584], [9.169, 7.169, 19.253], [9.187, 1.962, 21.301], [7.447, 7.168, 23.257], [7.453, 9.611, 23.306], [5.698, 3.209, 22.885], [5.566, 2.284, 19.158], [7.45, 0.551, 21.78], [5.673, 0.89, 17.653], [9.108, 0.56, 17.898], [3.949, 1.915, 23.252], [0.418, -0.377, 17.875], [3.953, 5.795, 21.779], [9.2, 9.931, 21.492], [9.28, 4.389, 14.495], [3.948, 4.358, 23.311], [2.426, 9.065, 18.146], [2.193, 1.955, 21.3], [0.454, 4.355, 23.315], [9.195, 7.209, 21.3], [5.702, 9.932, 21.488], [0.154, 8.425, 18.875], [0.418, 3.295, 19.344], [7.34, 4.274, 16.156], [2.257, 2.187, 19.222], [7.508, 5.922, 19.684], [0.501, 0.73, 19.629], [5.703, 8.46, 22.878], [5.696, 1.959, 21.297], [1.559, 1.09, 15.142], [7.448, 4.36, 23.315], [9.115, 2.132, 19.142], [0.022, 2.465, 15.299], [0.444, 1.913, 23.256], [9.197, 3.21, 22.89], [5.828, 7.228, 19.17], [5.702, 4.68, 21.495], [3.813, 0.743, 19.475], [7.45, 5.798, 21.785], [6.241, 5.982, 17.591], [2.214, 3.463, 17.521], [2.204, 8.457, 22.878], [0.454, 5.792, 21.783], [7.163, 10.048, 17.983], [5.126, 3.374, 17.265], [2.209, 7.204, 21.293], [7.443, 1.917, 23.258], [3.957, 7.166, 23.251], [9.202, 4.683, 21.503], [2.135, 7.388, 19.154], [3.95, 0.546, 21.778], [0.524, 4.7, 17.873], [0.535, 5.989, 19.624], [7.656, 8.444, 19.142], [2.084, 6.244, 17.556], [0.459, 7.163, 23.25], [3.638, 1.198, 15.796], [2.202, 4.677, 21.493], [9.201, 8.462, 22.883], [10.397, 10.133, 15.69], [9.322, 3.425, 17.391], [0.452, 9.604, 23.308], [3.479, 3.111, 16.082], [3.95, 10.242, 17.381], [3.899, 3.266, 19.585], [2.198, 9.929, 21.489], [0.449, 0.545, 21.782], [2.2, 3.209, 22.885], [7.72, 9.367, 16.288], [5.703, 7.208, 21.293], [7.882, 4.742, 17.912], [1.134, 5.032, 15.728], [5.712, 4.815, 16.43], [5.319, 8.929, 18.33], [8.836, 6.882, 12.915], [8.044, 1.49, 15.233], [4.356, 9.061, 15.851], [9.036, 9.354, 13.653], [8.739, 3.018, 15.602], [8.539, 5.18, 13.03], [9.258, 5.89, 17.714], [0.587, 3.962, 14.427], [2.574, 6.046, 15.88], [1.84, 0.931, 17.359], [0.392, 9.379, 13.919], [4.162, 5.087, 15.61], [2.252, 2.944, 14.502], [2.812, 7.234, 14.761], [7.382, 0.89, 19.694], [8.591, -0.137, 15.17], [7.376, 3.363, 18.98]]}, "run_times": ["melt and quench of 2 cells with the learned potential PET-MAD, 64 runs (165 atoms): 2,256 to 6,742 s each on 4 vCPUs (AMD EPYC, Intel Xeon).", "r²SCAN relaxation, 128 runs (165 atoms): 96 to 715 s each on 16 vCPUs (AMD EPYC, Intel Xeon).", "HSE06 single point, 4 runs (165 atoms): 383 to 537 s each on 16 vCPUs (AMD EPYC)."]}